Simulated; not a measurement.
{"series": "The ions of WH2X, in the gas", "what_changes": "the ligand X", "about": "These values are gathered from the members' own records, and the series may have further members that aren't given here. A pair of members is compared in the methods that have both. The methods disagree on it if two put it in opposite orders, each by more than any stated margin, and it's otherwise too close to tell if one is within that margin. Signs are counted likewise. A percentage is null where the mean size is within the margin. Agreement between methods doesn't show that they're right.", "quantities": [{"quantity": "the vertical ionisation energy, in eV", "methods_and_checks": ["Single points in PySCF, in a triple-zeta basis with diffuse functions (quadruple zeta for CCSD(T)), on ωB97X-D3(BJ) structures, with a shared spin–orbit shift and, unless the value is vertical, zero-point energy. A member may never have been made. The check that follows covers only the members that are marked as within it. On 24 measured vertical ionisation energies of transition metals' compounds (d⁰ and d¹⁰ halides and oxides, metallocenes and two carbonyls), ωB97M-V is off by a mean of 0.22 eV (2.3%), which passes the limit of 5% that was set beforehand, as do its trends."], "members": [{"member": "WCpH2 (X = Cp)", "note": "The methods disagree on the spin of WCpH2: the doublet is lower in B2GP-PLYP-D3(BJ), by up to 0.05 eV. The relaxed WCpH2 is taken as the quartet in every method. ", "ωB97M-V": 7.41, "PBE0-D3(BJ)": 7.41, "r²SCAN-D4": 7.4, "B2GP-PLYP-D3(BJ)": 7.35, "CCSD(T)": 7.45}, {"member": "WH3 (X = H)", "ωB97M-V": 8.61, "PBE0-D3(BJ)": 8.68, "r²SCAN-D4": 8.73, "B2GP-PLYP-D3(BJ)": 8.58, "CCSD(T)": 8.67}, {"member": "WH2F (X = F)", "ωB97M-V": 8.71, "PBE0-D3(BJ)": 8.77, "r²SCAN-D4": 8.74, "B2GP-PLYP-D3(BJ)": 8.67, "CCSD(T)": 8.7}, {"member": "WH2Cl (X = Cl)", "ωB97M-V": 8.6, "PBE0-D3(BJ)": 8.61, "r²SCAN-D4": 8.57, "B2GP-PLYP-D3(BJ)": 8.53, "CCSD(T)": 8.56}], "agreement": {"margin": 0.05, "all methods": {"on_each_member's_sign": {"agree": 4, "disagree": 0}, "on_each_pair's_order": {"agree": 4, "disagree": 0, "too_close_to_tell": 2}}, "PBE0-D3(BJ) against ωB97M-V": {"on_each_member's_sign": {"agree": 4, "disagree": 0}, "on_each_pair's_order": {"agree": 5, "disagree": 0, "too_close_to_tell": 1}, "mean_difference": 0.035, "mean_absolute_difference_as_percent_of_the_mean_size": 0.4, "mean_absolute_difference_in_changes_between_members_as_percent_of_their_mean_size": 6.6}, "r²SCAN-D4 against ωB97M-V": {"on_each_member's_sign": {"agree": 4, "disagree": 0}, "on_each_pair's_order": {"agree": 4, "disagree": 0, "too_close_to_tell": 2}, "mean_difference": 0.0275, "mean_absolute_difference_as_percent_of_the_mean_size": 0.6, "mean_absolute_difference_in_changes_between_members_as_percent_of_their_mean_size": 12.5}, "B2GP-PLYP-D3(BJ) against ωB97M-V": {"on_each_member's_sign": {"agree": 4, "disagree": 0}, "on_each_pair's_order": {"agree": 5, "disagree": 0, "too_close_to_tell": 1}, "mean_difference": -0.05, "mean_absolute_difference_as_percent_of_the_mean_size": 0.6, "mean_absolute_difference_in_changes_between_members_as_percent_of_their_mean_size": 3.6}, "CCSD(T) against ωB97M-V": {"on_each_member's_sign": {"agree": 4, "disagree": 0}, "on_each_pair's_order": {"agree": 4, "disagree": 0, "too_close_to_tell": 2}, "mean_difference": 0.0125, "mean_absolute_difference_as_percent_of_the_mean_size": 0.5, "mean_absolute_difference_in_changes_between_members_as_percent_of_their_mean_size": 9.0}}}, {"quantity": "the adiabatic ionisation energy, in eV", "methods_and_checks": ["Single points in PySCF, in a triple-zeta basis with diffuse functions (quadruple zeta for CCSD(T)), on ωB97X-D3(BJ) structures, with a shared spin–orbit shift and, unless the value is vertical, zero-point energy. A member may never have been made. Each ion has the lowest form that any start reached. Other isomers weren't searched for, and may lie lower. The check that follows covers only the members that are marked as within it. On 23 measured adiabatic ionisation energies of transition metals' compounds (small oxides, carbonyls, Cp compounds and three monofluorides), ωB97M-V is off by a mean of 0.22 eV (2.9%), which passes the limit of 5% that was set beforehand, as do its trends."], "members": [{"member": "WCpH2 (X = Cp)", "note": "The methods disagree on the spin of WCpH2: the doublet is lower in B2GP-PLYP-D3(BJ), by up to 0.05 eV. The relaxed WCpH2 is taken as the quartet in every method. Its own record has more doubts.", "ωB97M-V": 6.87, "PBE0-D3(BJ)": 6.75, "r²SCAN-D4": 6.73, "B2GP-PLYP-D3(BJ)": 6.69, "CCSD(T)": 6.79}, {"member": "WH3 (X = H)", "note": "WH3⁺ has 1 new H–H contact at a bonding distance (0.81 Å). So this value isn't comparable with an intact ion's. The triplet of WH3⁺ lies too close to its quintet to be sure of its spin.", "ωB97M-V": 8.62, "PBE0-D3(BJ)": 8.57, "r²SCAN-D4": 8.69, "B2GP-PLYP-D3(BJ)": 8.55, "CCSD(T)": 8.5}, {"member": "WH2F (X = F)", "ωB97M-V": 8.51, "PBE0-D3(BJ)": 8.54, "r²SCAN-D4": 8.51, "B2GP-PLYP-D3(BJ)": 8.46, "CCSD(T)": 8.51}, {"member": "WH2Cl (X = Cl)", "ωB97M-V": 8.43, "PBE0-D3(BJ)": 8.44, "r²SCAN-D4": 8.41, "B2GP-PLYP-D3(BJ)": 8.36, "CCSD(T)": 8.43}], "agreement": {"margin": 0.05, "all methods": {"on_each_member's_sign": {"agree": 4, "disagree": 0}, "on_each_pair's_order": {"agree": 5, "disagree": 0, "too_close_to_tell": 1}}, "PBE0-D3(BJ) against ωB97M-V": {"on_each_member's_sign": {"agree": 4, "disagree": 0}, "on_each_pair's_order": {"agree": 5, "disagree": 0, "too_close_to_tell": 1}, "mean_difference": -0.0325, "mean_absolute_difference_as_percent_of_the_mean_size": 0.6, "mean_absolute_difference_in_changes_between_members_as_percent_of_their_mean_size": 9.6}, "r²SCAN-D4 against ωB97M-V": {"on_each_member's_sign": {"agree": 4, "disagree": 0}, "on_each_pair's_order": {"agree": 6, "disagree": 0}, "mean_difference": -0.0225, "mean_absolute_difference_as_percent_of_the_mean_size": 0.7, "mean_absolute_difference_in_changes_between_members_as_percent_of_their_mean_size": 12.2}, "B2GP-PLYP-D3(BJ) against ωB97M-V": {"on_each_member's_sign": {"agree": 4, "disagree": 0}, "on_each_pair's_order": {"agree": 6, "disagree": 0}, "mean_difference": -0.0925, "mean_absolute_difference_as_percent_of_the_mean_size": 1.1, "mean_absolute_difference_in_changes_between_members_as_percent_of_their_mean_size": 7.3}, "CCSD(T) against ωB97M-V": {"on_each_member's_sign": {"agree": 4, "disagree": 0}, "on_each_pair's_order": {"agree": 5, "disagree": 0, "too_close_to_tell": 1}, "mean_difference": -0.05, "mean_absolute_difference_as_percent_of_the_mean_size": 0.6, "mean_absolute_difference_in_changes_between_members_as_percent_of_their_mean_size": 8.3}}}, {"quantity": "the adiabatic electron affinity, in eV", "methods_and_checks": ["Single points in PySCF, in a triple-zeta basis with diffuse functions (quadruple zeta for CCSD(T)), on ωB97X-D3(BJ) structures, with a shared spin–orbit shift and, unless the value is vertical, zero-point energy. A member may never have been made. Each ion has the lowest form that any start reached. Other isomers weren't searched for, and may lie lower. The check that follows covers only the members that are marked as within it. On 36 measured adiabatic electron affinities of transition metals' compounds (mostly oxides and carbonyls, with only two halides), ωB97M-V is off by a mean of 0.20 eV (9.8%), which passes the limit of 12% that was set beforehand, as do its trends."], "members": [{"member": "WCpH2 (X = Cp)", "note": "The methods disagree on the spin of WCpH2: the doublet is lower in B2GP-PLYP-D3(BJ), by up to 0.05 eV. The relaxed WCpH2 is taken as the quartet in every method. Its own record has more doubts.", "ωB97M-V": 0.81, "PBE0-D3(BJ)": 0.79, "r²SCAN-D4": 0.85, "B2GP-PLYP-D3(BJ)": 0.93, "CCSD(T)": 0.96}, {"member": "WH3 (X = H)", "ωB97M-V": 0.87, "PBE0-D3(BJ)": 0.89, "r²SCAN-D4": 0.84, "B2GP-PLYP-D3(BJ)": 0.8, "CCSD(T)": 0.94}, {"member": "WH2F (X = F)", "ωB97M-V": 1.0, "PBE0-D3(BJ)": 1.05, "r²SCAN-D4": 1.01, "B2GP-PLYP-D3(BJ)": 0.97, "CCSD(T)": 1.1}, {"member": "WH2Cl (X = Cl)", "ωB97M-V": 1.52, "PBE0-D3(BJ)": 1.54, "r²SCAN-D4": 1.5, "B2GP-PLYP-D3(BJ)": 1.47, "CCSD(T)": 1.61}], "agreement": {"margin": 0.05, "all methods": {"on_each_member's_sign": {"agree": 4, "disagree": 0}, "on_each_pair's_order": {"agree": 4, "disagree": 1, "too_close_to_tell": 1}}, "PBE0-D3(BJ) against ωB97M-V": {"on_each_member's_sign": {"agree": 4, "disagree": 0}, "on_each_pair's_order": {"agree": 6, "disagree": 0}, "mean_difference": 0.0175, "mean_absolute_difference_as_percent_of_the_mean_size": 2.6, "mean_absolute_difference_in_changes_between_members_as_percent_of_their_mean_size": 9.3}, "r²SCAN-D4 against ωB97M-V": {"on_each_member's_sign": {"agree": 4, "disagree": 0}, "on_each_pair's_order": {"agree": 5, "disagree": 0, "too_close_to_tell": 1}, "mean_difference": 0.0, "mean_absolute_difference_as_percent_of_the_mean_size": 2.4, "mean_absolute_difference_in_changes_between_members_as_percent_of_their_mean_size": 10.6}, "B2GP-PLYP-D3(BJ) against ωB97M-V": {"on_each_member's_sign": {"agree": 4, "disagree": 0}, "on_each_pair's_order": {"agree": 4, "disagree": 1, "too_close_to_tell": 1}, "mean_difference": -0.0075, "mean_absolute_difference_as_percent_of_the_mean_size": 6.4, "mean_absolute_difference_in_changes_between_members_as_percent_of_their_mean_size": 26.1}, "CCSD(T) against ωB97M-V": {"on_each_member's_sign": {"agree": 4, "disagree": 0}, "on_each_pair's_order": {"agree": 5, "disagree": 0, "too_close_to_tell": 1}, "mean_difference": 0.103, "mean_absolute_difference_as_percent_of_the_mean_size": 9.8, "mean_absolute_difference_in_changes_between_members_as_percent_of_their_mean_size": 11.1}}}, {"quantity": "the peak of the total cross section for ionisation by electrons, in Å²", "methods_and_checks": ["The binary-encounter-Bethe (BEB) model, on PySCF's Hartree–Fock orbitals with its threshold moved to DFT's ionisation energy, or on G₀W₀'s levels from ωB97X-D3(BJ). Both have core potentials beyond Ne. On 1 measured peak cross section of a transition metal's compound, BEB on Hartree–Fock's levels is off by 0.30 Å² (2.0%), but that is too few to judge."], "members": [{"member": "WCpH2 (X = Cp)", "note": "The methods disagree on the spin of WCpH2: the doublet is lower in B2GP-PLYP-D3(BJ), by up to 0.05 eV. The relaxed WCpH2 is taken as the quartet in every method. ", "BEB on Hartree–Fock's levels": 16.5, "BEB on G₀W₀'s levels": 18.9}, {"member": "WH3 (X = H)", "BEB on Hartree–Fock's levels": 7.04, "BEB on G₀W₀'s levels": 7.99}, {"member": "WH2F (X = F)", "BEB on Hartree–Fock's levels": 6.77, "BEB on G₀W₀'s levels": 7.86}, {"member": "WH2Cl (X = Cl)", "BEB on Hartree–Fock's levels": 9.16, "BEB on G₀W₀'s levels": 10.5}], "agreement": {"BEB on G₀W₀'s levels against BEB on Hartree–Fock's levels": {"on_each_member's_sign": {"agree": 4, "disagree": 0}, "on_each_pair's_order": {"agree": 6, "disagree": 0}, "mean_difference": 1.44, "mean_absolute_difference_as_percent_of_the_mean_size": 14.6, "mean_absolute_difference_in_changes_between_members_as_percent_of_their_mean_size": 14.7}}}, {"quantity": "the mean static electronic polarisability, in Å³", "methods_and_checks": ["ωB97M-V without its VV10 term, in PySCF, with all electrons in x2c-TZVPPall and diffuse functions. The polarisability is the electronic part alone, from the dipole in small static fields. The check that follows covers only the members that are marked as within it. On 16 measured polarisabilities (of hydrides, halides, three metallocenes and OsO4), ωB97M-V is off by a mean of 0.31 Å³ (3.6%), which passes the limit of 6% that was set beforehand, as do its trends."], "members": [{"member": "WCpH2 (X = Cp)", "note": "The methods disagree on the spin of WCpH2: the doublet is lower in B2GP-PLYP-D3(BJ), by up to 0.05 eV. The relaxed WCpH2 is taken as the quartet in every method. ", "ωB97M-V": 14.3}, {"member": "WH3 (X = H)", "ωB97M-V": 7.65}, {"member": "WH2F (X = F)", "ωB97M-V": 6.96}, {"member": "WH2Cl (X = Cl)", "ωB97M-V": 9.2}]}]}